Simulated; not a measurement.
{"formula": "C10H14Cu2N4O8", "space_group": "P-1", "property": "effective masses", "method": {"name": "r²SCAN+rVV10 without spin–orbit coupling or phonons, as the bare bands' conductivity masses, averaged over each edge's carriers at 300 K", "program": "The DFT code and BoltzTraP2 26.3.1"}, "notes": ["A carrier's mass is the harmonic mean over directions.", "The distance to the next band is the least at one k-point, among the states within 0.1 eV of the edge.", "A density-of-states mass is that of one band with both spins which would hold as many carriers.", "The moments are held in their order, which a real crystal may have lost at 300 K. Another order, even of nearly the same energy, can halve or double a heavy mass.", "Values are capped at 50 mₑ. A heavier mass is only rough, and the interpolation's noise can make it far too light.", "Coordinates of k are in the reciprocal axes of the conventional cell.", "The remaining notes are on the crystal's structure and ground state.", "r²SCAN binds monovalent Cu in oxides too weakly against divalent Cu and the metal, by about 0.1 eV for each Cu atom in our test against measurement. So it makes Cu₂O unstable against CuO and Cu, though the real one is stable.", "Without a U, the gap in r²SCAN+rVV10 of a compound with moments on an open d shell can be several times too narrow.", "r²SCAN+rVV10 can choose the wrong magnetic order, or give one to a crystal that really has none."], "caution": "Some of these results are doubtful; see the notes after them.", "structure": {"cell": {"a": 6.816, "b": 10.315, "c": 10.348, "alpha": 105.72, "beta": 96.19, "gamma": 100.6}, "sites": [["Cu", "1a", 0, 0, 0], ["Cu", "1g", 0, 0.5, 0.5], ["Cu", "2i", 0.0674, 0.3179, 0.1863], ["C", "2i", 0.1509, 0.7264, 0.3828], ["C", "2i", 0.1669, 0.6124, 0.1761], ["C", "2i", 0.2103, 0.2348, 0.9233], ["C", "2i", 0.2188, 0.025, 0.6553], ["C", "2i", 0.2806, 0.2772, 0.8055], ["C", "2i", 0.2802, 0.1785, 0.6814], ["C", "2i", 0.3432, 0.4173, 0.8169], ["C", "2i", 0.3441, 0.2218, 0.5733], ["C", "2i", 0.4016, 0.4598, 0.7078], ["C", "2i", 0.4018, 0.3613, 0.5855], ["O", "2i", 0.0079, 0.6662, 0.6378], ["O", "2i", 0.034, 0.9671, 0.6379], ["O", "2i", 0.102, 0.1332, 0.1694], ["O", "2i", 0.1845, 0.1078, 0.9143], ["O", "2i", 0.1772, 0.3287, 0.0202], ["O", "2i", 0.2498, 0.734, 0.9404], ["O", "2i", 0.3604, 0.9621, 0.6408], ["O", "2i", 0.4895, 0.7903, 0.7702], ["N", "2i", 0.0974, 0.5944, 0.3702], ["N", "2i", 0.1086, 0.5225, 0.2404], ["N", "2i", 0.1953, 0.7412, 0.2628], ["N", "2i", 0.2487, 0.865, 0.2301], ["H", "2i", 0.0397, 0.0998, 0.239], ["H", "2i", 0.0124, 0.7508, 0.6133], ["H", "2i", 0.1662, 0.8117, 0.4737], ["H", "2i", 0.1498, 0.924, 0.2682], ["H", "2i", 0.1892, 0.5911, 0.0715], ["H", "2i", 0.2714, 0.8034, 0.0287], ["H", "2i", 0.351, 0.765, 0.8866], ["H", "2i", 0.3455, 0.494, 0.9124], ["H", "2i", 0.3474, 0.1449, 0.479], ["H", "2i", 0.3926, 0.9161, 0.2818], ["H", "2i", 0.3645, 0.1695, 0.2051], ["H", "2i", 0.4459, 0.5694, 0.7189], ["H", "2i", 0.4476, 0.3912, 0.4986], ["H", "2i", 0.4299, 0.8462, 0.7211]], "relaxed_in": "r²SCAN+rVV10", "starting_structure": "a measured one from the Crystallography Open Database"}, "values": {"electron_mass_mₑ": 37, "electron_masses_by_direction_mₑ": {"along [011]": 13, "at 11° from [01−1]": "over 50", "at 11° from the normal to the bc plane": "over 50"}, "electron_density_of_states_mass_mₑ": 10, "effective_density_of_conduction_states_at_300_K_per_cm3": 8.5e+20, "conduction_bottom_at": "zone-boundary point k = (0, 0.5, 0)", "distance_to_the_next_conduction_band_of_its_spin_eV": 0.05, "distance_to_the_conduction_bottom_of_the_other_spin_eV": 0.09, "hole_mass_mₑ": 17, "hole_masses_by_direction_mₑ": {"along [011]": 5.8, "at 17° from [11−1]": "over 50", "at 27° from [101]": "over 50"}, "hole_density_of_states_mass_mₑ": 8.5, "effective_density_of_valence_states_at_300_K_per_cm3": 6.2e+20, "valence_top_at": "zone-boundary point k = (0, 0, 0.5)", "distance_to_the_next_valence_band_of_its_spin_eV": 0.16, "distance_to_the_valence_top_of_the_other_spin_eV": 0.12}, "ground_state": {"method": "r²SCAN+rVV10", "program": "dft", "energy_above_hull_meV_per_atom": 220, "magnetic_order": "ferrimagnetic", "kind_of_order_is_decided_in_this_method": false}, "notes_on_the_results": {"notes": ["Electrons, whose edge lies at the zone-boundary point k = (0, 0.5, 0): 12.8 mₑ along [011], 290 at 11° from [01−1] and 1200 at 11° from the normal to the bc plane, with a harmonic mean of 36.5. Their density-of-states mass, that of one band with both spins which would hold as many carriers as all their valleys do, is 10.4 mₑ. At the edge's own wavevector, the next band of its spin lies 0.18 eV higher. Among the states within 0.1 eV of the edge, that vertical distance falls to about 0.05 eV. The other spin's edge lies about 0.09 eV higher.", "Holes, whose edge lies at the zone-boundary point k = (0, 0, 0.5): 5.78 mₑ along [011], 190 at 17° from [11−1] and 2600 at 27° from [101], with a harmonic mean of 16.8. Their density-of-states mass, that of one band with both spins which would hold as many carriers as all their valleys do, is 8.48 mₑ. At the edge's own wavevector, the next band of its spin lies 0.23 eV lower. Among the states within 0.1 eV of the edge, that vertical distance falls to about 0.16 eV. The other spin's edge lies about 0.12 eV lower.", "HSE06 puts the conduction bottom at zone-boundary point k = (0, 0, 0.5), so the electrons' masses may differ from these.", "HSE06 puts the valence top at zone-boundary point k = (0, 0.5, −0.5), so the holes' masses may differ from these.", "The gap of these bands, 1.78 eV, is well under HSE06's, 4.09, but HSE06 can overstate the gaps of such compounds, so either may be the nearer.", "The remaining notes are on the crystal's structure and ground state.", "Its volume ends 7% smaller than in the measured structure from which it began. The calculation leaves out thermal and zero-point expansion.", "The magnetic order is undecided, since the lowest states are too close to rank with confidence."], "on_the_method": {"known_error": "We have no test on magnets or on bands as narrow as its electrons' and holes', whose masses depend strongly on the functional, and whose real carriers often hop as small polarons."}}, "run_times": {"this_property": ["r²SCAN+rVV10 single point with band energies, 5 runs (76 atoms, 72 k-points, spin-polarised): from 66 s (bands at 1 k-point) to 3.9 min (bands at 299 k-points) on 16 vCPUs, summing to 13 min.", "BoltzTraP2, band interpolation and Boltzmann transport (76 atoms, 11 bands, 313 irreducible k-points): 6 s on 4 vCPUs (AMD EPYC).", "Together these used 3.6 vCPU-hours."]}}